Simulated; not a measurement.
{"formula": "CaHfO3", "space_group": "R-3", "property": "effective masses", "method": {"name": "r²SCAN without spin–orbit coupling or phonons, as the bare bands' conductivity masses, averaged over each edge's carriers at 300 K", "program": "The DFT code and BoltzTraP2 26.3.1", "known_error": "We have no test on bands as narrow as its holes', whose masses depend strongly on the functional, and whose real carriers often hop as small polarons, while in our tests the electrons' masses of 12 semiconductors were 8% off HSE06's."}, "notes": ["A carrier's mass is the harmonic mean over directions.", "The distance to the next band is the least at one k-point, among the states within 0.1 eV of the edge.", "Coordinates of k are in the reciprocal axes of the conventional cell.", "The remaining notes are on the crystal's structure and ground state.", "The gap in r²SCAN is typically 20 to 30% too narrow, by our tests."], "caution": "The crystal's structure or ground state is in some doubt; see the notes after the results.", "values": {"electron_mass_mₑ": 0.65, "electron_masses_by_direction_mₑ": {"in the ab plane": 0.64, "along c": 0.68}, "electron_density_of_states_mass_mₑ": 0.62, "effective_density_of_conduction_states_at_300_K_per_cm3": 1.2e+19, "conduction_bottom_at": "Γ", "distance_to_the_next_conduction_band_eV": 0.79, "hole_mass_mₑ": 3.4, "hole_masses_by_direction_mₑ": {"in the ab plane": 2.7, "along c": 8.2}, "hole_density_of_states_mass_mₑ": 13, "effective_density_of_valence_states_at_300_K_per_cm3": 1.1e+21, "valence_top_at": "near k = (0, 0.4, 0.53)", "distance_to_the_next_valence_band_eV": 0.0}, "structure": {"cell": {"a": 5.541, "c": 15.222}, "sites": [["Ca", "6c", 0, 0, 0.1382], ["Hf", "6c", 0, 0, 0.3495], ["O", "18f", 0.0204, 0.3912, 0.9235]], "relaxed_in": "r²SCAN", "starting_structure": "a calculated one from the Open Quantum Materials Database"}, "ground_state": {"method": "r²SCAN", "program": "dft", "energy_above_hull_meV_per_atom": 31, "magnetic_order": "none"}, "notes_on_the_results": {"notes": ["The remaining notes are on the crystal's structure and ground state.", "The crystal lies 31 meV per atom above another structure of this formula, one from the Materials Project in space group Pnma."]}, "run_times": {"this_property": ["r²SCAN single point with band energies, 2 runs (10 atoms, 4×4×4 k-mesh): 5 s (bands at 1 k-point) and 10 s (bands at 74 k-points) on 4 vCPUs (AMD EPYC).", "r²SCAN single point with band energies, 4 runs (10 atoms, 4×4×4 k-mesh): from 7 s (bands at 286 k-points) to 9 s (bands at 320 k-points) on 16 vCPUs (AMD EPYC), summing to 33 s.", "BoltzTraP2, band interpolation and Boltzmann transport (10 atoms, 8 bands, 596 irreducible k-points): 10 s on 4 vCPUs (Intel Xeon).", "Together these used 10 vCPU-minutes."]}}